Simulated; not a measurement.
{"formula": "Ba3SrGa3", "space_group": "P6_3/mmc", "property": "Bader charges", "method": {"name": "r²SCAN, with Bader's analysis of the density", "program": "our DFT code", "known_error": "In our tests on over 100 crystals, our DFT code's and VASP's mean charges of an element differed by 0.01 e in the median, and by about 0.3 e at most, in perchlorates, where our DFT code's match a calculation with all the electrons."}, "notes": ["Sites are numbered by element in the order of the structure's list, and are given only where an element's atoms differ by 0.05 e or more.", "A Bader charge is not an oxidation state: in a salt it's usually smaller, and in an alloy it also counts how the atoms share the space.", "Our own script averages the atoms' charges, and gives any maximum of the density on a bond between two like atoms of a non-metal or metalloid to those atoms.", "Electrons between the atoms, as in an electride, count as an atom's unless the density has a maximum there."], "structure": {"cell": {"a": 5.827, "c": 16.527}, "sites": [["Ba", "2b", 0, 0, 0.25], ["Ba", "4f", "1/3", "2/3", 0.6129], ["Sr", "2a", 0, 0, 0], ["Ga", "2c", "1/3", "2/3", 0.25], ["Ga", "4f", "1/3", "2/3", 0.0992]], "relaxed_in": "r²SCAN", "starting_structure": "a calculated one from the Alexandria database"}, "values": {"mean_charges_e": {"Ba": 0.97, "Sr": 1.1, "Ga": -1.34}, "charges_of_unlike_sites_e": {"Ga1": -1.11, "Ga2": -1.45}, "mean_basin_volumes_Å3": {"Ba": 33.0, "Sr": 26.4, "Ga": 39.2}}, "ground_state": {"method": "r²SCAN", "program": "our DFT code", "energy_above_hull_meV_per_atom": 17, "magnetic_order": "none"}, "run_times": {"this_property": ["Our DFT code, r²SCAN single point with Bader charges (14 atoms, 243 k-points): 43 s on 4 vCPUs (AMD EPYC)."]}}